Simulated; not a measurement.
{"formula": "HfRhPtAl", "space_group": "I-4m2", "property": "plasma frequency and Fermi velocity", "method": {"name": "r²SCAN", "program": "The DFT code and BoltzTraP2 26.3.1", "known_error": "In our tests on 28 metals, its plasma frequencies missed the measured ones by 13% in the median and were mostly too high, most of all in the magnets Fe and FeSn, at 1.7 and 2.6 times the measured."}, "notes": ["BoltzTraP2 interpolated the bands from 5169 irreducible k-points. The sums over the Fermi surface are at 300 K, without spin–orbit coupling. The plasma frequency is Drude's, unscreened. All electrons are taken to have one mean free path λ, which isn't calculated. Correlations that make electrons heavier are left out."], "values": {"plasma_frequency_eV": 2.64, "rms_fermi_velocity_1e5_m_per_s": 5.02, "resistivity_times_mean_free_path_1e-16_ohm_m2": 38.1, "lowest_plasma_frequency_eV": 2.03, "highest_plasma_frequency_eV": 3.57, "resistivity_times_mean_free_path_along_best_axis_1e-16_ohm_m2": 22.9, "resistivity_times_mean_free_path_along_worst_axis_1e-16_ohm_m2": 57.1}, "structure": {"cell": {"a": 4.124, "c": 7.405}, "sites": [["Hf", "2a", 0, 0, 0], ["Rh", "2c", 0, 0.5, 0.25], ["Pt", "2d", 0, 0.5, 0.75], ["Al", "2b", 0, 0, 0.5]], "relaxed_in": "r²SCAN", "starting_structure": "a calculated one from the Alexandria database"}, "ground_state": {"method": "r²SCAN", "program": "dft", "energy_above_hull_meV_per_atom": 111, "magnetic_order": "none"}, "notes_on_the_results": {"notes": ["The plasma frequency is 2.03 eV in the ab plane and 3.57 along c, with a root mean square of 2.64. On their own k-mesh, these sums have 0.17 states per eV and atom at the Fermi level.", "The resistivity times λ is 57.1 × 10⁻¹⁶ Ω m² in the ab plane and 22.9 along c, with a harmonic mean of 38.1."]}, "run_times": {"this_property": ["r²SCAN single point with band energies, 7 runs (4 atoms, 800 k-points): from 18 s (bands at 320 k-points) to 35 s (bands at 301 k-points) on 4 vCPUs, summing to 2.9 min.", "r²SCAN single point with band energies, 4 runs (4 atoms, 800 k-points): from 13 s to 16 s (both of those: bands at 1,723 k-points) on 16 vCPUs (AMD EPYC), summing to 60 s.", "BoltzTraP2, band interpolation and Boltzmann transport, 4 runs (4 atoms): from 7 s (4 bands, 114 irreducible k-points) to 27 s (4 bands, 1,881 irreducible k-points) on 4 vCPUs (AMD EPYC), summing to 53 s.", "BoltzTraP2, band interpolation and Boltzmann transport (4 atoms, 4 bands, 5,169 irreducible k-points): 2.6 min on 32 vCPUs (AMD EPYC).", "Together these used 1.9 vCPU-hours."]}}